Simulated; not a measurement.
{"formula": "LiInSiF6", "space_group": "P312", "property": "electric field gradients and quadrupole couplings", "method": {"name": "r²SCAN", "program": "dft", "known_error": "In our tests on 74 crystals, 83 quadrupole couplings of various elements lay typically 10% from the measured ones, and within 25% four times in five, though small ones can be far off."}, "notes": ["The gradients are for atoms at rest. Vzz is the tensor's principal value of largest size. A coupling is the size of eQVzz/h, for the isotope's tabulated quadrupole moment Q (Stone, IAEA, INDC(NDS)-0833, 2021).", "Spin–orbit coupling is left out, which can move the gradients at and beside In. In our tests it moved some heavy elements' by next to nothing, and Bi's in Bi₂Se₃ by over half.", "The remaining notes are on the crystal's structure and ground state.", "The gap of a halide in r²SCAN is typically 25 to 35% too narrow, by our tests."], "values": {"sites": {"Li": {"Vzz_1e21_V_per_m2": 0.031, "asymmetry": 0.0, "isotope": "7Li", "quadrupole_coupling_size_MHz": 0.03, "highest_NQR_line_MHz": 0.015}, "In": {"Vzz_1e21_V_per_m2": -3.53, "asymmetry": 0.0, "Vzz_axis": "along c", "isotope": "115In", "quadrupole_coupling_size_MHz": 66.0, "highest_NQR_line_MHz": 11.0}, "Si": {"Vzz_1e21_V_per_m2": 0.096, "asymmetry": 0.0}, "F": {"Vzz_1e21_V_per_m2": 11.5, "asymmetry": 0.19}}}, "structure": {"cell": {"a": 4.987, "c": 6.007}, "sites": [["Li", "1a", 0, 0, 0], ["In", "1d", "1/3", "2/3", 0.5], ["Si", "1e", "2/3", "1/3", 0], ["F", "6l", 0.3799, 0.0628, 0.838]], "relaxed_in": "r²SCAN", "starting_structure": "a calculated one from the Alexandria database"}, "ground_state": {"method": "r²SCAN", "program": "dft", "energy_above_hull_meV_per_atom": 23, "magnetic_order": "none"}, "notes_on_the_results": {"notes": ["By Löwdin's projections, In's p orbital along the axis of Vzz holds 0.18 electrons, and the two across it 0.12 each on average. These counts move charge from anions to cations, so they compare only between sites with like neighbours, and to about 0.03 electron. In our tests an imbalance of under 0.2 electron followed the gradient poorly."]}, "run_times": {"this_property": ["r²SCAN single point with electric field gradients (9 atoms, 294 k-points): 16 s on 4 vCPUs (Intel Xeon).", "r²SCAN single point (9 atoms, 294 k-points): 21 s on 4 vCPUs (Intel Xeon).", "Together these used 2.5 vCPU-minutes."]}}